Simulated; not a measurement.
{"formula": "Ba2IrO5", "space_group": "Pnma", "property": "electronic permittivity and Born charges", "method": {"name": "HSE06 perturbation theory, with the ions held, on the structure from r²SCAN, in its magnetic order", "program": "dft", "known_error": "In our tests of HSE06 on 15 magnetic insulators, beside four in which it gave no value or didn't finish, the electronic permittivity was typically 6% from the measured one, and no crystal's mean error was much over 10%, except in two compounds of Eu, whose values were 20 and 51% too high, but no tested crystal had a moment on a 4d or 5d metal."}, "notes": ["The indices and the reflectance, at normal incidence, hold well below the gap and above the vibrations, and the polarisability is by Clausius and Mossotti's relation. A single permittivity is a mean over directions, and the single index and the reflectance follow from the mean electronic permittivity. The principal indices are listed lowest first, and the birefringence is their spread.", "Tensors have x along a and y in the plane of a and b, and a Born tensor is that of the atom at its site's listed position, with a row for each direction of the field. An element's sites are numbered in the structure's order.", "The structure's stability wasn't tested in HSE06.", "The values leave out spin–orbit coupling.", "The remaining notes are on the crystal's structure and ground state.", "With spin–orbit coupling a gap in r²SCAN is usually too narrow, so it needn't be nearer the real one than the gap without.", "The magnetic orders were compared without spin–orbit coupling, which is strong on Ir, and can change which is lowest.", "r²SCAN can choose the wrong magnetic order, or give one to a crystal that really has none."], "caution": "Some of these results are doubtful; see the notes after them.", "values": {"electronic_permittivity": 5.23, "refractive_index": 2.29, "principal_refractive_indices": [2.245, 2.257, 2.355], "birefringence": 0.11, "reflectance_below_the_gap": 0.153, "electronic_polarisability_Å3_per_formula_unit": 16.8, "electronic_permittivity_tensor": [[5.09, 0, 0], [0, 5.55, 0], [0, 0, 5.04]], "born_charges_e": [{"site": "Ba1", "mean": 3.12, "tensor": [[2.36, 0, -0.04], [0, 3.27, 0], [0.08, 0, 3.72]]}, {"site": "Ba2", "mean": 2.83, "tensor": [[3.29, 0, -0.52], [0, 2.72, 0], [-0.45, 0, 2.48]]}, {"site": "Ir", "mean": 6.34, "tensor": [[6.13, 0, -0.22], [0, 7.41, 0], [-0.03, 0, 5.47]]}, {"site": "O1", "mean": -2.8, "tensor": [[-2.71, 1.66, -0.83], [2.09, -3.94, 1.04], [-0.92, 0.9, -1.75]]}, {"site": "O2", "mean": -2.52, "tensor": [[-2.28, 0, -1.09], [0, -1.93, 0], [-0.81, 0, -3.36]]}, {"site": "O3", "mean": -2.26, "tensor": [[-1.97, 0, -0.79], [0, -1.63, 0], [-0.83, 0, -3.17]]}, {"site": "O4", "mean": -2.35, "tensor": [[-2.41, -0.96, 0.54], [-0.95, -2.95, 0.55], [0.48, 0.51, -1.7]]}]}, "structure": {"cell": {"a": 7.348, "b": 5.684, "c": 11.553}, "sites": [["Ba", "4c", 0.0165, 0.25, 0.2128], ["Ba", "4c", 0.3358, 0.25, 0.9202], ["Ir", "4c", 0.3307, 0.25, 0.5637], ["O", "4a", 0, 0, 0], ["O", "4c", 0.2077, 0.25, 0.4127], ["O", "4c", 0.4752, 0.25, 0.6985], ["O", "8d", 0.1803, 0.0092, 0.6182]], "relaxed_in": "r²SCAN", "starting_structure": "a calculated one from the Alexandria database"}, "ground_state": {"method": "r²SCAN", "program": "dft", "energy_above_hull_meV_per_atom": 0, "magnetic_order": "antiferromagnetic"}, "notes_on_the_results": {"notes": ["Where the gap without exact exchange is narrow or closed, as it is here, HSE06's electronic permittivity can be far off.", "The remaining notes are on the crystal's structure and ground state.", "The ground state's band edges weren't searched for again with spin–orbit coupling, so its gap with that may be too wide.", "Without a U, the gap in r²SCAN of a compound with moments on an open d shell can be several times too narrow."]}, "run_times": {"this_property": ["HSE06 single point (32 atoms, 16 k-points, spin-polarised): 1.8 min on 16 vCPUs (AMD EPYC).", "HSE06 DFPT permittivity and Born charges with their ground state (32 atoms, 16 k-points, spin-polarised): 53 min on 32 vCPUs (AMD EPYC).", "Together these used 29 vCPU-hours."]}}